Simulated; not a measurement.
{"formula": "YbB2C", "space_group": "P4_2/mbc", "property": "magnetic moments under pressure", "method": {"name": "r²SCAN, from cells of slightly less and more volume with the shape and atoms relaxed, at 0 K", "program": "dft", "known_error": "In our tests of r²SCAN on three strongly magnetic metals, the net moment's fall with pressure was within 12% of the measured one in two of them, but three times too small in YFe₂, and in 29 crystals whose d ln m/d ln V was 1 or more, another meta-GGA found no magnetic order in half, and typically differed by a factor of two in the rest."}, "notes": ["The values leave out spin–orbit coupling.", "The remaining notes are on the crystal's structure and ground state.", "A real form can lie above another if it is made at high pressure or temperature. DFT can also misrank two forms, as r²SCAN puts rutile above anatase, and hcp Co above bcc.", "r²SCAN binds trivalent Yb too weakly, by about 0.6 eV for each Yb atom beyond its usual error, and divalent YbCl₂ by 0.4, in our tests against measurement. It also puts Yb's filled 4f levels too high, which narrows the gap of a compound of divalent Yb or closes it."], "caution": "The crystal's structure or ground state is in some doubt; see the notes after the results.", "structure": {"cell": {"a": 6.74, "c": 7.372}, "sites": [["Yb", "8g", 0.1886, 0.6886, 0.25], ["B", "8h", 0.0343, 0.1504, 0], ["B", "8h", 0.0949, 0.4035, 0], ["C", "8h", 0.1781, 0.9585, 0]], "relaxed_in": "r²SCAN", "starting_structure": "a calculated one from the Materials Project"}, "values": {"log_moment_slope_with_log_volume": -1.0, "hydrostatic_bulk_modulus_GPa": 155}, "ground_state": {"method": "r²SCAN", "program": "dft", "energy_above_hull_meV_per_atom": 13, "magnetic_order": "antiferromagnetic"}, "notes_on_the_results": {"notes": ["With 2% less and more volume (steps of 0.02 in ln V), and the shape and atoms relaxed, in the same magnetic order, the pressure changes by +3.23 and −2.97 GPa, which is a bulk modulus of 155 GPa. Each 1% of volume changes a by 0.23% and c by 0.53%.", "The integral of the spin density's size, which is 0.11 μB per atom, changes by +1.88% when squeezed and by −2.14% when stretched, so d ln m/d ln V is −1.00.", "The remaining notes are on the crystal's structure and ground state.", "The crystal lies 13 meV per atom above another structure of this formula, one built by analogy with a form of LuB₂C, in space group Pbam.", "Only some starts reach its moments, and DFT often gives such a metal moments that the real one lacks, so this one's may not be real.", "Spin–orbit coupling takes the ground state's density of states at the Fermi level from 0.40 to 0.70 per eV per atom. So large a change may come from a sharp peak, and is then unreliable."]}, "run_times": {"this_property": ["r²SCAN relaxation in a fixed cell, 5 runs (32 atoms, 256 k-points, spin-polarised): from 4.2 min (2 steps) to 14 min (5 steps) on 16 vCPUs, summing to 39 min."]}}